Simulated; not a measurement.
{"formula": "BaSr2MgO", "space_group": "P4/mmm", "property": "optical response and colour of a metal", "method": {"name": "r²SCAN+rVV10", "program": "dft", "known_error": "In our tests on 21 metals, its reflectance near 633 nm missed the measured one by 4 percentage points in the median, but by 19 to 28 in copper, TiN and AuAl₂, and in an earlier test by 38 in VN."}, "notes": ["The spectrum is that of independent particles, without local fields or spin–orbit coupling. The free electrons' damping isn't calculated, but taken as 0.1 eV. The transitions between bands are smeared by 0.1 eV, and their lifetimes, which would smooth peaks and dips, are left out.", "A reflectance is a flat surface's at normal incidence, and the colour is that of its mirror reflection in daylight. They and ε are means over polarisations. The film is free-standing and has that mean ε, and the sunlight is AM1.5G. The sphere is far smaller than the wavelength, and a value for a range is a mean over photon energy. The dip is the lowest clear local minimum from 390 to 750 nm, and its place is only rough.", "The lowest plasmon is taken as the first energy at which ε₁ rises through zero with an ε₂ under 2, or under 5 if that zero is sharp. The strongest peak of energy loss can lie far higher."], "structure": {"cell": {"a": 5.183, "c": 5.778}, "sites": [["Ba", "1a", 0, 0, 0], ["Sr", "2e", 0, 0.5, 0.5], ["Mg", "1c", 0.5, 0.5, 0], ["O", "1b", 0, 0, 0.5]], "relaxed_in": "r²SCAN+rVV10", "starting_structure": "a calculated one from the Alexandria database"}, "values": {"unscreened_plasma_energy_of_free_electrons_eV": 2.72, "least_unscreened_plasma_energy_over_polarisations_eV": 2.64, "polarisation_of_plasmon_and_onset": "none, as they are those of the mean ε", "lowest_plasmon_eV": 5.89, "interband_onset_eV": null, "reflectance_percent": {"450 nm": 39, "550 nm": 34, "633 nm": 37, "650 nm": 39}, "permittivity_at_633_nm": {"ε1": -0.42, "ε2": 6.7}, "dip_in_reflectance": {"wavelength_nm": 580, "reflectance_percent": 34}, "interband_ε2": {"0.5 eV": 37, "0.75 eV": 23, "1 eV": 14, "1.25 eV": 11, "1.5 eV": 9.2, "2 eV": 6.5, "3 eV": 6.6, "5 eV": 2.4}, "plasmonic_quality_−ε1/ε2_at_633_nm": 0.06, "colour_CIELAB": {"L*": 66, "a*": 1, "b*": -5, "C*": 5}, "sunlight_absorbed_by_an_opaque_piece_percent": 52, "daylight_through_a_10_nm_film_percent": 51, "width_of_hyperbolic_range_eV": 0.0, "absorption_of_a_small_sphere_in_water_um2_per_um3": {"400 to 700 nm": 32, "700 to 1350 nm": 14}, "mean_interband_ε2_from_800_to_2500_nm": 17}, "ground_state": {"method": "r²SCAN+rVV10", "program": "dft", "energy_above_hull_meV_per_atom": 90, "magnetic_order": "none"}, "notes_on_the_results": {"notes": ["The free electrons' plasma energy is 2.72 eV (2.8 across c and 2.6 along c). The mean ε₁ first rises through zero at 2.02 eV, but with an ε₂ of 6.7 that is too damped to count as a plasmon. The lowest zero that is sharp, or has little loss, is the plasmon at 5.89 eV. By axis, the lowest plasmons are: 5.18 eV (a zero at 2.01 eV is too damped) across c and none under 8 eV (a zero at 1.10 eV is too damped) along c. Along no principal axis does ε₁ rise through zero within 10% of 5.89 eV, so that plasmon belongs to the mean ε alone.", "The mean ε₂ of the transitions between bands is already over 1 at 0.3 eV, the lowest energy that is looked at, so no onset is given. A clear window, in which it stays under 1 just above the plasmon, is looked for only where the plasmon lies under 5 eV.", "At 633 nm, depending on the polarisation, it reflects 34% across c and 41% along c, a contrast of 7 points.", "Between 0.5 and 5 eV, a small sphere of it in water absorbs with its most prominent peak at 3.72 eV, where its cross-section for each volume is 101 μm² per μm³ and ε is −2.3 + 2.5i for the polarisation that absorbs most. The sphere's plasmon needs ε₁ near −3.5 and a small ε₂.", "From 5.53 eV to 6.60 eV, ε₁ is negative for one polarisation and positive for another, and that is the widest of several such stretches. But to count as hyperbolic it has to be larger in size than ε₂ in both, and no such range is 0.05 eV wide. Within that stretch it comes nearest at 5.83 eV, where ε is −0.35 + 1.9i across c and 0.39 + 2.1i along c."]}, "run_times": {"this_property": ["r²SCAN+rVV10 single point with independent-particle optics (5 atoms, 360 k-points, 180-point k-mesh for the optics, 82 bands, k·p interpolation between the k-points): 34 s on 4 vCPUs (AMD EPYC)."]}}